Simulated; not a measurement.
{"formula": "NaN3", "space_group": "R-3m", "property": "orbital make-up of the electronic states", "method": {"name": "r²SCAN, with Löwdin's projections of the states", "program": "our DFT code", "known_error": "In our tests on 61 crystals, our DFT code and VASP agreed within 0.05 eV on a centre and 1 point on a share nine times in ten, but another choice of orbitals often changes a share by 10 to 60% of itself, and typically moves a centre by 0.1 eV, or by 0.3 for an early metal's d and 0.7 for a metal's p."}, "notes": ["Our DFT code projects the states on free atoms' orbitals, made orthogonal by Löwdin's method, and our own script averages over energy, so counts and shares are approximate.", "A shell's centre is the mean energy of the middle 80% of its filled states, over all its element's atoms, and its marks are the means around their 10% and 90% points. Its count includes its share of the bonds, so a formally empty shell has one too.", "What a shell has below the lowest energy that is counted, as in the 2s bands of N, O and F, is left out, so its count can be short.", "Energies are from the valence-band top, and states are counted down to −12 eV. A shell may have gaps between its marks, so its centre is a mean and needn't be a level. Weight in a distant band can pull a mark far out, and the centre too.", "The shares of the highest filled and the lowest empty state are means over any states that are degenerate with them. Those within 0.3 eV can differ, since a flatter band nearby can outweigh that state.", "The rest of the states lies in shells that aren't named, such as most elements' outer s, or in no orbital, as between the atoms. Most metals' empty p shells aren't projected on, so their neighbours' counts and shares take in part of that weight.", "The remaining notes are on the crystal's structure and ground state.", "r²SCAN makes azides too stable beside N₂. So an azide can seem stable though the real one would release energy by giving off N₂.", "The gap in r²SCAN is typically 20 to 30% too narrow, by our tests."], "values": {"filled_shells": {"N 2p": {"electrons_per_atom": 3.3, "centre_eV": -4.26, "lower_mark_eV": -7.1, "upper_mark_eV": -0.3}}, "shares_within_0.3_eV_of_the_valence_band_top_percent": {"N 2p": 99, "the rest": 1}, "shares_within_0.3_eV_of_the_conduction_band_bottom_percent": {"N 2p": 78, "the rest": 22}, "shares_of_the_highest_filled_state_percent": {"N 2p": 99, "the rest": 1}, "shares_of_the_lowest_empty_state_percent": {"N 2p": 77, "the rest": 23}}, "structure": {"cell": {"a": 3.61, "c": 15.251}, "sites": [["Na", "3a", 0, 0, 0], ["N", "3b", 0, 0, 0.5], ["N", "6c", 0, 0, 0.4231]], "relaxed_in": "r²SCAN", "starting_structure": "a measured one from the Crystallography Open Database"}, "ground_state": {"method": "r²SCAN", "program": "our DFT code", "energy_above_hull_meV_per_atom": 0, "magnetic_order": "none"}, "run_times": {"this_property": ["Our DFT code, r²SCAN single point with density of states (4 atoms, 8×8×8 k-mesh, 18×18×18 k-mesh for the density of states): 11 s on 4 vCPUs (AMD EPYC)."]}}